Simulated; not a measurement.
{"formula": "TiMnPtGa", "space_group": "F-43m", "property": "optical response and colour of a metal", "method": {"name": "r²SCAN", "program": "dft", "known_error": "In our tests on 21 metals, its reflectance near 633 nm missed the measured one by 4 percentage points in the median, but by 19 to 28 in copper, TiN and AuAl₂, and in an earlier test by 38 in VN."}, "notes": ["The spectrum is that of independent particles, without local fields or spin–orbit coupling. The free electrons' damping isn't calculated, but taken as 0.1 eV. The transitions between bands are smeared by 0.1 eV, and their lifetimes, which would smooth peaks and dips, are left out.", "A reflectance is a flat surface's at normal incidence, and the colour is that of its mirror reflection in daylight. They and ε are means over polarisations. The film is free-standing and has that mean ε, and the sunlight is AM1.5G. The sphere is far smaller than the wavelength, and a value for a range is a mean over photon energy. The dip is the lowest clear local minimum from 390 to 750 nm, and its place is only rough.", "These are the figures of the magnetic order that is given, and can change much with that order. The plasma energy and colour can be far off if the moments are false. Its magnetic order, with its orbitals, has less symmetry than the structure, and so adds to any difference between polarisations. Domains, or warmth, would average that part out.", "The lowest plasmon is taken as the first energy at which ε₁ rises through zero with an ε₂ under 2, or under 5 if that zero is sharp. The strongest peak of energy loss can lie far higher. Over 8 eV ε₁ often grazes zero, so the plasmon can be many eV wide, and another zero could have counted. Its energy hasn't been tested against measurement.", "The remaining notes are on the crystal's structure and ground state.", "r²SCAN can give a metal moments that are too large, or that the real one lacks, and can choose the wrong order."], "caution": "The crystal's structure or ground state is in some doubt; see the notes after the results.", "values": {"unscreened_plasma_energy_of_free_electrons_eV": 2.16, "lowest_plasmon_eV": 15.1, "interband_onset_eV": null, "reflectance_percent": {"450 nm": 49, "550 nm": 56, "633 nm": 53, "650 nm": 52}, "permittivity_at_633_nm": {"ε1": 11, "ε2": 25}, "dip_in_reflectance": {"wavelength_nm": 700, "reflectance_percent": 50}, "interband_ε2": {"0.5 eV": 28, "0.75 eV": 24, "1 eV": 29, "1.25 eV": 24, "1.5 eV": 25, "2 eV": 26, "3 eV": 14, "5 eV": 11}, "colour_CIELAB": {"L*": 79, "a*": -3, "b*": 6, "C*": 7}, "sunlight_absorbed_by_an_opaque_piece_percent": 47, "daylight_through_a_10_nm_film_percent": 18, "width_of_hyperbolic_range_eV": null, "absorption_of_a_small_sphere_in_water_um2_per_um3": {"400 to 700 nm": 13, "700 to 1350 nm": 4.5}, "mean_interband_ε2_from_800_to_2500_nm": 25}, "structure": {"cell": {"a": 6.173}, "sites": [["Ti", "4a", 0, 0, 0], ["Mn", "4c", 0.25, 0.25, 0.25], ["Pt", "4d", 0.75, 0.75, 0.75], ["Ga", "4b", 0.5, 0.5, 0.5]], "relaxed_in": "r²SCAN", "starting_structure": "a calculated one from the Open Quantum Materials Database"}, "ground_state": {"method": "r²SCAN", "program": "dft", "energy_above_hull_meV_per_atom": 120, "magnetic_order": "antiferromagnetic"}, "notes_on_the_results": {"notes": ["The mean ε₁ first rises through zero at 0.64 eV, but with an ε₂ of 22 that is too damped to count as a plasmon. The lowest zero that is sharp, or has little loss, is the plasmon at 15.10 eV.", "Up to 8 eV, the mean ε₂ of the transitions between bands has local peaks of 28 at 2.1 eV and 15 at 4.1 eV. It is already over 1 at 0.3 eV, the lowest energy that is looked at, so no onset is given. A clear window, in which it stays under 1 just above the plasmon, is looked for only where the plasmon lies under 5 eV.", "At 633 nm, depending on the polarisation, the reflectance runs from 51 to 53%, a contrast of 3 points by the unrounded values.", "The absorption of a small sphere of it in water has no strong, clear peak between 0.5 and 5 eV, but rises to 48 μm² per μm³ by 5 eV. The sphere's plasmon needs ε₁ near −3.5 and a small ε₂.", "From 2.21 eV to 3.11 eV, ε₁ is negative for one polarisation and positive for another, and that is the widest of several such stretches. But to count as hyperbolic it has to be larger in size than ε₂ in both, and no such range is 0.05 eV wide. Within that stretch it comes nearest at 2.68 eV, where ε is −1.4 + 17i along a and 2.6 + 14i along c.", "The order of its spins splits polarisations that the structure makes alike, so its contrast between polarisations and any hyperbolic range may owe something to that order, and aren't given as values.", "The remaining notes are on the crystal's structure and ground state.", "In its magnetic order, a distortion strains the crystal by up to 2.7%, which is averaged out in the structure that is given."]}, "run_times": {"this_property": ["r²SCAN single point with independent-particle optics (8 atoms, 720 k-points, 180-point k-mesh for the optics, 126 bands, k·p interpolation between the k-points, spin-polarised): 2.8 min on 4 vCPUs (AMD EPYC)."]}}